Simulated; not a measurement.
{"formula": "V2PtN", "space_group": "P6_3/mmc", "property": "magnetic ordering temperature, exchange couplings and magnons", "method": {"name": "r²SCAN linear response, with a classical Monte Carlo", "program": "The DFT code and UppASD 6.0.2"}, "notes": ["The spins are turned slightly, with all the electrons free to relax, and the energy is mapped on E = −Σ J e·e over pairs of unit vectors, so a positive J favours parallel spins.", "The Curie–Weiss temperature is much rougher than an ordering temperature, and can have the wrong sign where couplings compete.", "A coupling's neighbours are the number of such pairs that an atom of its first site has, on average.", "The values leave out spin–orbit coupling."], "caution": "Some of these results are doubtful; see the notes after them.", "structure": {"cell": {"a": 2.883, "c": 12.875}, "sites": [["V", "4f", "1/3", "2/3", 0.583], ["Pt", "2c", "1/3", "2/3", 0.25], ["N", "2a", 0, 0, 0]], "relaxed_in": "r²SCAN", "starting_structure": "a calculated one, made by putting other elements into a structure from the Materials Project or the Crystallography Open Database and relaxing it with the learned potential PET-OMat"}, "values": {"neel_temperature_K": 84, "mean_field_temperature_K": 157, "curie_weiss_temperature_K": -437, "model_keeps_the_order": true, "magnon_bandwidth_meV": 162, "fastest_magnon_speed_km_per_s": 44, "mean_spins_with_what_they_induce_μB": {"V": 0.52}, "chief_couplings": [{"pair": "V–V", "distance_Å": 2.71, "neighbours": 3, "spins": "opposed", "J_meV": -12.5}, {"pair": "V–V", "distance_Å": 2.88, "neighbours": 6, "spins": "parallel", "J_meV": -3.9}, {"pair": "V–V", "distance_Å": 3.96, "neighbours": 3, "spins": "opposed", "J_meV": -9.0}, {"pair": "V–V", "distance_Å": 4.9, "neighbours": 6, "spins": "opposed", "J_meV": -1.0}, {"pair": "V–V", "distance_Å": 4.99, "neighbours": 6, "spins": "parallel", "J_meV": -1.6}, {"pair": "V–V", "distance_Å": 5.18, "neighbours": 6, "spins": "opposed", "J_meV": 0.17}]}, "ground_state": {"method": "r²SCAN", "program": "dft", "energy_above_hull_meV_per_atom": 71, "magnetic_order": "antiferromagnetic", "kind_of_order_is_decided_in_this_method": false}, "notes_on_the_results": {"notes": ["The state that began with all its spins parallel has lost its moments, and lies 1.5 meV per spin above this order in r²SCAN, which is far less than parallel spins do in the model. So its spins don't follow the model, and none of these values can be relied on.", "In this calculation it is a metal.", "All of one atom's couplings add up to: V +40.5 meV. In such a sum each counts as positive where it favours this order. The model fades them out between 12 and 24 Å, and each sum is of the faded ones, though the chief couplings are given whole. In the model, parallel spins lie 77 meV per spin above this order, with the structure held.", "This order isn't quite stable in the model, but cooling it in UppASD finds nothing that is lower by a thousandth of its energy. But the DFT code, with all the couplings that its k-mesh gives and none faded out, warned that the order is unstable. So it is doubtful that the order holds, though the model keeps it.", "In one direction its order has next to no stiffness, since its layers or chains are hardly coupled or since couplings cancel, and a lone layer or chain of such spins never quite orders. So the Monte Carlo's figure is only an estimate: the temperature at which the order spreads across the finite sample that was simulated, or across one of its layers. Whether and where the real crystal orders would depend on its anisotropy and on quantum fluctuations, which are left out. Couplings that oppose this order cancel 54% of those that favour it. The Monte Carlo's figure is sensitive to errors in that share.", "The magnons are from linear spin-wave theory without anisotropy. The long waves' speed in the slowest direction couldn't be settled. The higher magnons would be broadened by the electrons' spin flips. The model holds these small moments at a fixed size, so its magnons may be far off.", "The response is on a k-mesh of 1,156 points, with a smearing of 0.1 eV.", "Moments this small change their size as they turn, which the model leaves out, so the temperatures may be wrong by a factor of two or more.", "A metal's distant couplings converge slowly. In our test on 142 metals of up to 16 atoms, by the force theorem, a k-mesh 1.5 times as fine, with the couplings faded out by 36 Å, changed the mean-field temperature by a median 1%. It changed those stiffnesses and magnon speeds that we would give as values by a median 3%, and one in ten by over 14%, and it reversed the order's stability against small turns in 9 of the metals.", "The remaining notes are on the crystal's structure and ground state.", "The magnetic order is undecided, since the lowest states are too close to rank with confidence. DFT often gives a metal weak moments that the real one lacks, so this one's may not be real."]}, "run_times": {"this_property": ["r²SCAN single point (8 atoms, 300 k-points, spin-polarised, light settings): 10 s on 4 vCPUs (AMD EPYC).", "r²SCAN single point with exchange couplings (8 atoms, 1,156 k-points, spin-polarised): 11 min on 8 vCPUs (Intel Xeon).", "UppASD, classical Heisenberg Monte Carlo temperature scan with the model's ground state and spin waves (4 spins and 4,992 couplings per cell, supercells of some thousands of spins): 27 min on 4 vCPUs (Intel Xeon).", "Together these used 3.3 vCPU-hours."]}}